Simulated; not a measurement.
{"formula": "Ti2MoRh9", "space_group": "P4/mmm", "property": "optical response and colour of a metal", "method": {"name": "r²SCAN", "program": "dft", "known_error": "In our tests on 21 metals, its reflectance near 633 nm missed the measured one by 4 percentage points in the median, but by 19 to 28 in copper, TiN and AuAl₂, and in an earlier test by 38 in VN."}, "notes": ["The spectrum is that of independent particles, without local fields or spin–orbit coupling. The free electrons' damping isn't calculated, but taken as 0.1 eV. The transitions between bands are smeared by 0.1 eV, and their lifetimes, which would smooth peaks and dips, are left out.", "A reflectance is a flat surface's at normal incidence, and the colour is that of its mirror reflection in daylight. They and ε are means over polarisations. The film is free-standing and has that mean ε, and the sunlight is AM1.5G. The sphere is far smaller than the wavelength, and a value for a range is a mean over photon energy.", "The lowest plasmon is taken as the first energy at which ε₁ rises through zero with an ε₂ under 2, or under 5 if that zero is sharp. The strongest peak of energy loss can lie far higher. Over 8 eV ε₁ often grazes zero, so the plasmon can be many eV wide, and another zero could have counted. Its energy hasn't been tested against measurement."], "values": {"unscreened_plasma_energy_of_free_electrons_eV": 5.41, "least_unscreened_plasma_energy_over_polarisations_eV": 4.97, "polarisation_of_plasmon_and_onset": "across c", "lowest_plasmon_eV": 9.55, "interband_onset_eV": null, "reflectance_percent": {"450 nm": 73, "550 nm": 67, "633 nm": 67, "650 nm": 67}, "permittivity_at_633_nm": {"ε1": -0.14, "ε2": 51}, "interband_ε2": {"0.5 eV": 39, "0.75 eV": 45, "1 eV": 60, "1.25 eV": 49, "1.5 eV": 59, "2 eV": 49, "3 eV": 29, "5 eV": 6.4}, "plasmonic_quality_−ε1/ε2_at_633_nm": 0.0, "colour_CIELAB": {"L*": 86, "a*": 1, "b*": -4, "C*": 4}, "sunlight_absorbed_by_an_opaque_piece_percent": 32, "daylight_through_a_10_nm_film_percent": 7, "width_of_hyperbolic_range_eV": 0.0, "absorption_of_a_small_sphere_in_water_um2_per_um3": {"400 to 700 nm": 5.8, "700 to 1350 nm": 2.4}, "mean_interband_ε2_from_800_to_2500_nm": 51}, "structure": {"cell": {"a": 3.822, "c": 11.482}, "sites": [["Ti", "2g", 0, 0, 0.3376], ["Mo", "1a", 0, 0, 0], ["Rh", "1c", 0.5, 0.5, 0], ["Rh", "2e", 0, 0.5, 0.5], ["Rh", "2h", 0.5, 0.5, 0.3323], ["Rh", "4i", 0, 0.5, 0.164]], "relaxed_in": "r²SCAN", "starting_structure": "a calculated one from the Alexandria database"}, "ground_state": {"method": "r²SCAN", "program": "dft", "energy_above_hull_meV_per_atom": 0, "magnetic_order": "none"}, "notes_on_the_results": {"notes": ["The free electrons' plasma energy is 5.41 eV (5.6 across c and 5.0 along c). The plasmon is given for light polarised across c, where the crystal conducts best. That polarisation's ε₁ first rises through zero at 0.69 eV, but with an ε₂ of 50 that is too damped to count as a plasmon. The lowest zero that is sharp, or has little loss, is the plasmon at 9.55 eV.", "Up to 8 eV, the mean ε₂ of the transitions between bands has local peaks of 61 at 1.0 eV and 59 at 1.6 eV. For light polarised across c, the ε₂ of the transitions between bands is already over 1 at 0.3 eV, the lowest energy that is looked at, so no onset is given. A clear window, in which it stays under 1 just above the plasmon, is looked for only where the plasmon lies under 5 eV.", "The absorption of a small sphere of it in water has no strong, clear peak between 0.5 and 5 eV, but rises to 50 μm² per μm³ by 5 eV. The sphere's plasmon needs ε₁ near −3.5 and a small ε₂.", "From 2.12 eV to 2.29 eV, ε₁ is negative for one polarisation and positive for another. But to count as hyperbolic it has to be larger in size than ε₂ in both, and no such range is 0.05 eV wide. Within that stretch it comes nearest at 2.20 eV, where ε is −1.8 + 48i across c and 1.5 + 48i along c."]}, "run_times": {"this_property": ["r²SCAN single point with independent-particle optics (12 atoms, 384 k-points, 192-point k-mesh for the optics, 211 bands, k·p interpolation between the k-points): 2.0 min on 4 vCPUs (AMD EPYC)."]}}